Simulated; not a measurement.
{"formula": "Cs2PdH2", "space_group": "Pnnm", "property": "refractive index and optical absorption", "method": {"name": "r²SCAN+rVV10 by independent particles, moved to HSE06's gap, without excitons, local fields, phonons or spin–orbit coupling", "program": "dft", "known_error": "In our tests on 54 crystals with direct gaps over 1.2 eV, it missed the refractive index measured below the gap by 3% on average, while Abbe numbers were about a quarter too high, and absorption near the edge was often only half the measured."}, "notes": ["The onsets share the error of HSE06's gap. In our tests on nine compounds of Pd, Pt or Ir without moments, none an oxide, fluoride or chloride, HSE06 missed the measured gap by 0.3 eV on average, either way.", "Coordinates of k are in the reciprocal axes of the conventional cell.", "The remaining notes are on the crystal's structure and ground state.", "The gap in r²SCAN+rVV10 is typically 20 to 30% too narrow, by our tests."], "structure": {"cell": {"a": 6.09, "b": 8.265, "c": 6.064}, "sites": [["Cs", "4g", 0.4515, 0.2522, 0], ["Pd", "2a", 0, 0, 0], ["H", "4g", 0.0569, 0.8017, 0]], "relaxed_in": "r²SCAN+rVV10", "starting_structure": "a calculated one from the Alexandria database"}, "values": {"refractive_index_at_long_wavelengths": 1.97, "electronic_permittivity": 3.88, "refractive_index_at_589_nm": 2.19, "refractive_index_at_589_nm_by_polarisation": {"along a": 2.27, "along b": 2.0, "along c": 2.28}, "birefringence_at_long_wavelengths": 0.135, "birefringence_at_589_nm": 0.278, "abbe_number": null, "onset_of_direct_absorption_at_1_per_μm_eV": 2.49, "onset_above_band_gap_eV": 0.19, "onset_of_direct_absorption_at_10_per_μm_eV": 2.7, "direct_absorption_at_589_nm_per_μm": 0, "efficiency_of_an_ideal_solar_cell_0.5_μm_thick_by_direct_absorption_percent": 12.6}, "ground_state": {"method": "r²SCAN+rVV10", "program": "dft", "energy_above_hull_meV_per_atom": 26, "magnetic_order": "none"}, "notes_on_the_results": {"notes": ["Every transition is moved up by 0.57 eV, which makes the least direct gap 2.35 eV, as in HSE06. The band gap in HSE06 is 2.30 eV, and without phonons nothing is absorbed between the two.", "The transition across r²SCAN+rVV10's least direct gap, at a point near k = (0.31, 0.01, 0.32), is weak: its Kane energy 2|p|²/m is 0.05 eV, as a mean over polarisations (0.00 along a, 0.14 along b and 0.00 along c). The first transition at that point whose mean Kane energy is 1 eV or more lies 2.25 eV higher.", "Some polarisation reaches 1 per μm at 2.39 eV, and at 2.50 eV all of them do, a spread of 0.11 eV. By axis, it is first reached at 2.49 eV along a, 2.39 eV along b and 2.50 eV along c.", "Up to 9 eV, the mean ε₂, smoothed by 0.1 eV, has peaks of 3.8 at 3.3 eV, 4.1 at 4.2 eV, 2.1 at 6.2 eV and 1.9 at 8.5 eV.", "The mean index rises by 0.4732 from 656 to 486 nm, for an Abbe number of 2.5, which doesn't count, since the crystal absorbs at or near those wavelengths.", "Sunlight (AM1.5G) offers 8.9 mA/cm² above the band gap of 2.30 eV, of which a film 500 nm thick on a mirror, with no reflection at its front, absorbs 6.9. With only the radiative loss of a perfect absorber with that gap, a film's efficiency would be 12.6%.", "The remaining notes are on the crystal's structure and ground state.", "The crystal's relaxation began in space group P2_1/c with 10 atoms in the primitive cell, and ended within 0.03 Å of the higher symmetry of space group Pnnm.", "Started from a learned potential's guess instead, DFT relaxes the crystal into another form, with space group Pnnm and 31.42 Å³ per atom, which is 5 meV per atom lower.", "The crystal lies 26 meV per atom above another structure of this formula, one built by analogy with a form of Na₂PdH₂, in space group I4/mmm."]}, "run_times": {"this_property": ["HSE06 single point with band energies (10 atoms, 32 k-points, bands at 4 k-points): 16 s on 16 vCPUs (Intel Xeon).", "r²SCAN+rVV10 single point with independent-particle optics (10 atoms, 60 k-points, 102 bands, k·p interpolation between the k-points): 75 s on 4 vCPUs (Intel Xeon).", "r²SCAN+rVV10 single point with independent-particle optics (10 atoms, 60 k-points, 1 k-point for the optics, 30 empty bands): 34 s on 4 vCPUs (Intel Xeon).", "Together these used 12 vCPU-minutes."]}}